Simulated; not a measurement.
{"series": "cyclo[C(C(CH3)2)CHCHC(CH3)CHCH]*, on the clean faces of conductors", "what_changes": "the face", "about": "These values are gathered from the members' own records, and the series may have further members that aren't given here. A pair of members is compared in the methods that have both. The methods disagree on it if two put it in opposite orders, each by more than any stated margin, and it's otherwise too close to tell if one is within that margin. Signs are counted likewise. A percentage is null where the mean size is within the margin. Agreement between methods doesn't show that they're right.", "quantities": [{"quantity": "the energy of 10 CH4(g) → cyclo[C(C(CH3)2)CHCHC(CH3)CHCH]* + 13.5 H2(g), in eV", "methods_and_checks": ["Plane-wave PAW DFT. rev-vdW-DF2 made the structures and vibrations, from starts that learned potentials proposed, and r²SCAN+rVV10, optB88-vdW and RPBE are single points on those structures. optB88-vdW is close kin to rev-vdW-DF2, so their agreement shows little, and RPBE has no dispersion, so it binds large fragments too weakly. A star marks what is adsorbed. Each fragment is alone in its cell on a clean face, where a film that grows is crowded and rough. Energies are electronic, with no zero-point energy unless they say so. Against 9 binding energies of H, O and small molecules on Ru, Rh and Ir, derived from measurements, the mean absolute error was 0.33 eV (29% of the mean size) in rev-vdW-DF2, 0.49 (43%) in r²SCAN+rVV10, 0.33 (29%) in optB88-vdW and 0.29 (25%) in RPBE. In rev-vdW-DF2, all of them were too strong. RPBE's error is mostly that of NH₃ and two alkanes, which it binds too weakly or not at all. In rev-vdW-DF2, 7 differences between them of over 0.2 eV (0.61 on average) were 25% off, and 100% had the right sign. So rev-vdW-DF2 missed our pass mark (0.2 eV and 25%, with differences under 50% off and 85% right in sign). Trends between faces are barely tested. No measured case had a halogen, a precursor or a large ligand, or was on Mo or a compound."], "members": [{"member": "Ru(0001)", "rev-vdW-DF2": 5.83, "r²SCAN+rVV10": 6.6, "optB88-vdW": 5.99, "RPBE": 9.96}, {"member": "Ru(10-11)", "rev-vdW-DF2": 5.75, "r²SCAN+rVV10": 6.56, "optB88-vdW": 5.83, "RPBE": 9.68}], "agreement": {"margin": 0.05, "all methods but RPBE": {"on_each_member's_sign": {"agree": 2, "disagree": 0}, "on_each_pair's_order": {"agree": 0, "disagree": 0, "too_close_to_tell": 1}}, "all methods": {"on_each_member's_sign": {"agree": 2, "disagree": 0}, "on_each_pair's_order": {"agree": 0, "disagree": 0, "too_close_to_tell": 1}}, "r²SCAN+rVV10 against rev-vdW-DF2": {"on_each_member's_sign": {"agree": 2, "disagree": 0}, "on_each_pair's_order": {"agree": 0, "disagree": 0, "too_close_to_tell": 1}, "mean_difference": 0.79, "mean_absolute_difference_as_percent_of_the_mean_size": 13.6, "mean_absolute_difference_in_changes_between_members_as_percent_of_their_mean_size": 50.0}, "optB88-vdW against rev-vdW-DF2": {"on_each_member's_sign": {"agree": 2, "disagree": 0}, "on_each_pair's_order": {"agree": 1, "disagree": 0}, "mean_difference": 0.12, "mean_absolute_difference_as_percent_of_the_mean_size": 2.1, "mean_absolute_difference_in_changes_between_members_as_percent_of_their_mean_size": 100.0}, "RPBE against rev-vdW-DF2": {"on_each_member's_sign": {"agree": 2, "disagree": 0}, "on_each_pair's_order": {"agree": 1, "disagree": 0}, "mean_difference": 4.03, "mean_absolute_difference_as_percent_of_the_mean_size": 69.6, "mean_absolute_difference_in_changes_between_members_as_percent_of_their_mean_size": 250.0}}}]}